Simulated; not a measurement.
{"formula": "Rb2NaLiO2", "space_group": "Ibam", "property": "spin–orbit splittings at the band edges", "method": {"name": "r²SCAN with spin–orbit coupling", "program": "dft", "known_error": "In our tests on 11 semiconductors with no atom heavier than tellurium, r²SCAN's split-off energies were typically 5% under the measured ones (in Carrier and Wei, arXiv:cond-mat/0403409), while its gaps are usually too narrow, and its spin splittings have had only one test against measurement (Sakano et al., arXiv:1205.3005)."}, "notes": ["The bands, and so the gap, were made self-consistent with spin–orbit coupling, with no atom moved.", "The crystal has an inversion, which with time reversal keeps every level twofold, so no band's spins are split.", "Coordinates of k are in the reciprocal axes of the conventional cell.", "The remaining notes are on the crystal's structure and ground state.", "The gap in r²SCAN+rVV10 is typically 20 to 30% too narrow, by our tests."], "caution": "The crystal's structure or ground state is in some doubt; see the notes after the results.", "values": {"r²SCAN_gap_without_the_coupling_eV": 3.28, "r²SCAN_gap_with_the_coupling_eV": 3.28, "valence_top_at": "zone-boundary point k = (0, 1, 0)", "conduction_bottom_at": "Γ", "valence_spin_splitting_meV": 0, "valence_spin_splitting_coefficient_α_eV_Å": 0, "conduction_spin_splitting_meV": 0, "conduction_spin_splitting_coefficient_α_eV_Å": 0}, "structure": {"cell": {"a": 5.476, "b": 13.156, "c": 5.346}, "sites": [["Rb", "8j", 0.234, 0.3296, 0], ["Na", "4a", 0, 0, 0.25], ["Li", "4b", 0.5, 0, 0.25], ["O", "8j", 0.2209, 0.5844, 0]], "relaxed_in": "r²SCAN+rVV10", "starting_structure": "a calculated one from the Alexandria database"}, "ground_state": {"method": "r²SCAN+rVV10", "program": "dft", "energy_above_hull_meV_per_atom": 38, "magnetic_order": "none"}, "notes_on_the_results": {"notes": ["Without the coupling, neither edge is a threefold level that lies clear of the other bands, so no split-off energy is given.", "The remaining notes are on the crystal's structure and ground state.", "The crystal's strongest bonds, judged by their lengths, formed layers before its relaxation, and now form a three-dimensional network."]}, "run_times": {"this_property": ["r²SCAN single point, 2 runs (12 atoms): 9 s (72 k-points) and 16 s (200 k-points) on 4 vCPUs (Intel Xeon).", "r²SCAN single point with band energies, 2 runs (12 atoms, 72 k-points): 9 s (bands at 8 k-points) and 17 s (bands at 54 k-points) on 4 vCPUs (Intel Xeon).", "r²SCAN+SOC single point with band energies (12 atoms, 72 k-points, with a search for the band edges over many further k-points): 15 s on 16 vCPUs (Intel Xeon).", "Together these used 7.4 vCPU-minutes."]}}